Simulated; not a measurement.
{"formula": "KDy2Cl7", "space_group": "P2_1/c", "property": "orbital make-up of the electronic states", "method": {"name": "r²SCAN+rVV10, with Löwdin's projections of the states", "program": "our DFT code", "known_error": "In our tests on 61 crystals, our DFT code and VASP agreed within 0.05 eV on a centre and 1 point on a share nine times in ten, but another choice of orbitals often changes a share by 10 to 60% of itself, and typically moves a centre by 0.1 eV, or by 0.3 for an early metal's d and 0.7 for a metal's p."}, "notes": ["Our DFT code projects the states on free atoms' orbitals, made orthogonal by Löwdin's method, and our own script averages over energy, so counts and shares are approximate.", "A shell's centre is the mean energy of the middle 80% of its filled states, over all its element's atoms, and its marks are the means around their 10% and 90% points. Its count includes its share of the bonds, so a formally empty shell has one too.", "Energies are from the valence-band top, and states are counted down to −17 eV. A shell may have gaps between its marks, so its centre is a mean and needn't be a level. Weight in a distant band can pull a mark far out, and the centre too.", "The shares of the highest filled and the lowest empty state are means over any states that are degenerate with them. Those within 0.3 eV can differ, since a flatter band nearby can outweigh that state.", "The rest of the states lies in shells that aren't named, such as most elements' outer s, or in no orbital, as between the atoms. Most metals' empty p shells aren't projected on, so their neighbours' counts and shares take in part of that weight.", "The d shell of Dy is wide enough to take in part of the neighbours' states, so its weight in the filled states can be too high.", "The remaining notes are on the crystal's structure and ground state.", "Dy is calculated as trivalent, with its 4f electrons held in the core, so their moment and levels are left out. Its PAW file is pslibrary's, regenerated with an added f projector that was set by agreement with VASP.", "The gap in r²SCAN+rVV10 is usually too narrow, but the 4f levels that are left out, above all Pr's and Tb's, can really lie inside a wide gap, and make the real one narrower still."], "values": {"filled_shells": {"K 3p": {"electrons_per_atom": 6.0, "centre_eV": -11.22, "lower_mark_eV": -11.3, "upper_mark_eV": -11.2}, "Dy 5d": {"electrons_per_atom": 1.7, "centre_eV": null, "lower_mark_eV": null, "upper_mark_eV": -0.9}, "Cl 3p": {"electrons_per_atom": 5.5, "centre_eV": -1.36, "lower_mark_eV": -2.6, "upper_mark_eV": -0.3}}, "shares_within_0.3_eV_of_the_valence_band_top_percent": {"Cl 3p": 98, "Dy 5d": 1, "the rest": 1}, "shares_within_0.3_eV_of_the_conduction_band_bottom_percent": {"Dy 5d": 80, "Cl 3p": 9, "the rest": 11}, "shares_of_the_highest_filled_state_percent": {"Cl 3p": 99, "Dy 5d": 1, "the rest": 1}, "shares_of_the_lowest_empty_state_percent": {"Dy 5d": 80, "Cl 3p": 6, "the rest": 13}}, "structure": {"cell": {"a": 6.821, "b": 12.524, "c": 12.46, "beta": 89.74}, "sites": [["K", "4e", 0.1987, 0.2094, 0.4591], ["Dy", "4e", 0.2128, 0.5366, 0.2624], ["Dy", "4e", 0.2903, 0.6611, 0.7535], ["Cl", "4e", -0.0068, 0.7087, 0.3198], ["Cl", "4e", 0.0437, 0.5706, 0.6134], ["Cl", "4e", 0.0783, 0.522, 0.8718], ["Cl", "4e", 0.2638, 0.6847, 0.0995], ["Cl", "4e", 0.4369, 0.0667, 0.6215], ["Cl", "4e", 0.4401, 0.0916, 0.885], ["Cl", "4e", 0.4849, 0.6715, 0.335]], "relaxed_in": "r²SCAN+rVV10", "starting_structure": "a calculated one from the Materials Project"}, "ground_state": {"method": "r²SCAN+rVV10", "program": "our DFT code", "energy_above_hull_meV_per_atom": 0, "magnetic_order_without_4f_moments": "none"}, "notes_on_the_results": {"notes": ["Part of Dy 5d lies far down, among the s bands, which pull its lower mark down to −13.5 eV, and can pull its centre too, which comes out at −3.59 eV, so neither is given as a value.", "The highest energy at which K 3p holds most of the states is −11.15 eV, and the next band begins 7.80 eV above that."]}, "run_times": {"this_property": ["Our DFT code, r²SCAN+rVV10 single point with density of states (40 atoms, 36 k-points, 200-point k-mesh for the density of states): 2.7 min on 16 vCPUs (AMD EPYC)."]}}